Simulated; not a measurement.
{"series": "Core levels after adsorption of CO2 on hydroxylated crystalline oxides", "what_changes": "the oxide", "about": "These values are gathered from the members' own records, and the series may have further members that aren't given here. A pair of members is compared in the methods that have both. The methods disagree on it if two put it in opposite orders, each by more than any stated margin, and it's otherwise too close to tell if one is within that margin. Signs are counted likewise. A percentage is null where the mean size is within the margin. Agreement between methods doesn't show that they're right.", "quantities": [{"quantity": "O 1s binding energy from the clean face's vacuum level, in eV", "methods_and_checks": ["Plane-wave PAW DFT in VASP 6.6.1, as the difference of total energies with and without a core hole, corrected on a surface for the hole's periodic images. Each functional takes the same structure, which r²SCAN+rVV10 in our DFT code relaxed, mostly from a learned potential's proposal. Each element's binding energies are tied to one measured line, so the functionals' agreement on their size shows little, and it's their changes between members that test them. The runs have a frozen core, and on our test molecules r²SCAN's 2p shifts of Al, Si, P and S were on average 6 to 7% larger than all-electron PySCF's, by up to 0.6 eV, and some metals' were off by as large a share or more. A small shift whose initial- and final-state parts nearly cancel can be off by a larger one. A member with unlike atoms of an element gives the sort that its note names. Unless the quantity names an element, that atom can be of another element from one member to the next, as the one that binds comes first. Outside metals each face has its own zero, its vacuum level, so a change of binding energy between faces includes that of their potentials, and spectra wouldn't show it as it stands. Members can differ in their site and coverage, and their own records have the known errors."], "members": [{"member": "hydroxylated wurtzite ZnO(0001), with 5.6 bridging OH per nm²", "note": "1s of O in CO2, bonded to C, and to Zn of the surface; its own record has a doubt", "r²SCAN": 534.4, "HSE06": 534.36, "PBEsol": 534.48}, {"member": "hydroxylated monoclinic ZrO₂(-111), with 4.5 bridging OH per nm²", "note": "1s of O in CO2, bonded to C, and to Zr of the surface; its sort is unchecked against measurements", "r²SCAN": 536.57, "HSE06": 536.57, "PBEsol": 536.59}, {"member": "hydroxylated monoclinic HfO₂(-111), with 2.3 terminal OH and 2.3 bridging OH per nm²", "note": "1s of O in CO2, bonded to C, and to Hf of the surface; its sort is unchecked against measurements", "r²SCAN": 537.0, "HSE06": 537.0, "PBEsol": 537.0}], "agreement": {"margin": 0.1, "all methods": {"on_each_member's_sign": {"agree": 3, "disagree": 0}, "on_each_pair's_order": {"agree": 3, "disagree": 0}}, "HSE06 against r²SCAN": {"on_each_member's_sign": {"agree": 3, "disagree": 0}, "on_each_pair's_order": {"agree": 3, "disagree": 0}, "mean_difference": -0.0133, "mean_absolute_difference_as_percent_of_the_mean_size": 0.0, "mean_absolute_difference_in_changes_between_members_as_percent_of_their_mean_size": 1.5}, "PBEsol against r²SCAN": {"on_each_member's_sign": {"agree": 3, "disagree": 0}, "on_each_pair's_order": {"agree": 3, "disagree": 0}, "mean_difference": 0.0333, "mean_absolute_difference_as_percent_of_the_mean_size": 0.0, "mean_absolute_difference_in_changes_between_members_as_percent_of_their_mean_size": 3.1}}}, {"quantity": "shift from free CO2's O bonded to C, in eV", "methods_and_checks": ["Plane-wave PAW DFT in VASP 6.6.1, as the difference of total energies with and without a core hole, corrected on a surface for the hole's periodic images. Each functional takes the same structure, which r²SCAN+rVV10 in our DFT code relaxed, mostly from a learned potential's proposal. Each element's binding energies are tied to one measured line, so the functionals' agreement on their size shows little, and it's their changes between members that test them. The runs have a frozen core, and on our test molecules r²SCAN's 2p shifts of Al, Si, P and S were on average 6 to 7% larger than all-electron PySCF's, by up to 0.6 eV, and some metals' were off by as large a share or more. A small shift whose initial- and final-state parts nearly cancel can be off by a larger one. A member with unlike atoms of an element gives the sort that its note names. Unless the quantity names an element, that atom can be of another element from one member to the next, as the one that binds comes first. Outside metals each face has its own zero, its vacuum level, so a change of binding energy between faces includes that of their potentials, and spectra wouldn't show it as it stands. Members can differ in their site and coverage, and their own records have the known errors."], "members": [{"member": "hydroxylated wurtzite ZnO(0001), with 5.6 bridging OH per nm²", "note": "1s of O in CO2, bonded to C, and to Zn of the surface; counted from free CO2's O bonded to C; its own record has a doubt", "r²SCAN": -7.04, "HSE06": -7.07, "PBEsol": -6.94}, {"member": "hydroxylated monoclinic ZrO₂(-111), with 4.5 bridging OH per nm²", "note": "1s of O in CO2, bonded to C, and to Zr of the surface; counted from free CO2's O bonded to C; its sort is unchecked against measurements", "r²SCAN": -4.87, "HSE06": -4.85, "PBEsol": -4.84}, {"member": "hydroxylated monoclinic HfO₂(-111), with 2.3 terminal OH and 2.3 bridging OH per nm²", "note": "1s of O in CO2, bonded to C, and to Hf of the surface; counted from free CO2's O bonded to C; its sort is unchecked against measurements", "r²SCAN": -4.44, "HSE06": -4.42, "PBEsol": -4.42}], "agreement": {"margin": 0.1, "all methods": {"on_each_member's_sign": {"agree": 3, "disagree": 0}, "on_each_pair's_order": {"agree": 3, "disagree": 0}}, "HSE06 against r²SCAN": {"on_each_member's_sign": {"agree": 3, "disagree": 0}, "on_each_pair's_order": {"agree": 3, "disagree": 0}, "mean_difference": 0.00333, "mean_absolute_difference_as_percent_of_the_mean_size": 0.4, "mean_absolute_difference_in_changes_between_members_as_percent_of_their_mean_size": 1.9}, "PBEsol against r²SCAN": {"on_each_member's_sign": {"agree": 3, "disagree": 0}, "on_each_pair's_order": {"agree": 3, "disagree": 0}, "mean_difference": 0.05, "mean_absolute_difference_as_percent_of_the_mean_size": 0.9, "mean_absolute_difference_in_changes_between_members_as_percent_of_their_mean_size": 3.1}}}, {"quantity": "C 1s binding energy from the clean face's vacuum level, in eV", "methods_and_checks": ["Plane-wave PAW DFT in VASP 6.6.1, as the difference of total energies with and without a core hole, corrected on a surface for the hole's periodic images. Each functional takes the same structure, which r²SCAN+rVV10 in our DFT code relaxed, mostly from a learned potential's proposal. Each element's binding energies are tied to one measured line, so the functionals' agreement on their size shows little, and it's their changes between members that test them. The runs have a frozen core, and on our test molecules r²SCAN's 2p shifts of Al, Si, P and S were on average 6 to 7% larger than all-electron PySCF's, by up to 0.6 eV, and some metals' were off by as large a share or more. A small shift whose initial- and final-state parts nearly cancel can be off by a larger one. A member with unlike atoms of an element gives the sort that its note names. Unless the quantity names an element, that atom can be of another element from one member to the next, as the one that binds comes first. Outside metals each face has its own zero, its vacuum level, so a change of binding energy between faces includes that of their potentials, and spectra wouldn't show it as it stands. Members can differ in their site and coverage, and their own records have the known errors."], "members": [{"member": "hydroxylated wurtzite ZnO(0001), with 5.6 bridging OH per nm²", "note": "1s of C in CO2, bonded to 2 O, and to O of the surface; its own record has a doubt. Its energy was slow to settle, probably as electrons drifted into a level that the hole pulls down, so every functional's value may include some or all of that transfer.", "r²SCAN": 292.1, "HSE06": 292.43, "PBEsol": 291.91}, {"member": "hydroxylated monoclinic ZrO₂(-111), with 4.5 bridging OH per nm²", "note": "1s of C in CO2, bonded to 2 O, and to O and Zr of the surface; its own record has a doubt; its sort is unchecked against measurements. Its energy was slow to settle, probably as electrons drifted into a level that the hole pulls down, so every functional's value may include some or all of that transfer.", "r²SCAN": 294.39, "HSE06": 294.71, "PBEsol": 294.18}, {"member": "hydroxylated monoclinic HfO₂(-111), with 2.3 terminal OH and 2.3 bridging OH per nm²", "note": "1s of C in CO2, bonded to 2 O, and to O and Hf of the surface; its own record has a doubt; its sort is unchecked against measurements. Its energy was slow to settle, probably as electrons drifted into a level that the hole pulls down, so every functional's value may include some or all of that transfer.", "r²SCAN": 294.8, "HSE06": 295.11, "PBEsol": 294.56}], "agreement": {"margin": 0.1, "all methods": {"on_each_member's_sign": {"agree": 3, "disagree": 0}, "on_each_pair's_order": {"agree": 3, "disagree": 0}}, "HSE06 against r²SCAN": {"on_each_member's_sign": {"agree": 3, "disagree": 0}, "on_each_pair's_order": {"agree": 3, "disagree": 0}, "mean_difference": 0.32, "mean_absolute_difference_as_percent_of_the_mean_size": 0.1, "mean_absolute_difference_in_changes_between_members_as_percent_of_their_mean_size": 0.7}, "PBEsol against r²SCAN": {"on_each_member's_sign": {"agree": 3, "disagree": 0}, "on_each_pair's_order": {"agree": 3, "disagree": 0}, "mean_difference": -0.213, "mean_absolute_difference_as_percent_of_the_mean_size": 0.1, "mean_absolute_difference_in_changes_between_members_as_percent_of_their_mean_size": 1.9}}}, {"quantity": "shift from free CO2's C bonded to 2 O, in eV", "methods_and_checks": ["Plane-wave PAW DFT in VASP 6.6.1, as the difference of total energies with and without a core hole, corrected on a surface for the hole's periodic images. Each functional takes the same structure, which r²SCAN+rVV10 in our DFT code relaxed, mostly from a learned potential's proposal. Each element's binding energies are tied to one measured line, so the functionals' agreement on their size shows little, and it's their changes between members that test them. The runs have a frozen core, and on our test molecules r²SCAN's 2p shifts of Al, Si, P and S were on average 6 to 7% larger than all-electron PySCF's, by up to 0.6 eV, and some metals' were off by as large a share or more. A small shift whose initial- and final-state parts nearly cancel can be off by a larger one. A member with unlike atoms of an element gives the sort that its note names. Unless the quantity names an element, that atom can be of another element from one member to the next, as the one that binds comes first. Outside metals each face has its own zero, its vacuum level, so a change of binding energy between faces includes that of their potentials, and spectra wouldn't show it as it stands. Members can differ in their site and coverage, and their own records have the known errors."], "members": [{"member": "hydroxylated wurtzite ZnO(0001), with 5.6 bridging OH per nm²", "note": "1s of C in CO2, bonded to 2 O, and to O of the surface; counted from free CO2's C bonded to 2 O; its own record has a doubt. Its energy was slow to settle, probably as electrons drifted into a level that the hole pulls down, so every functional's value may include some or all of that transfer.", "r²SCAN": -5.53, "HSE06": -5.48, "PBEsol": -5.47}, {"member": "hydroxylated monoclinic ZrO₂(-111), with 4.5 bridging OH per nm²", "note": "1s of C in CO2, bonded to 2 O, and to O and Zr of the surface; counted from free CO2's C bonded to 2 O; its own record has a doubt; its sort is unchecked against measurements. Its energy was slow to settle, probably as electrons drifted into a level that the hole pulls down, so every functional's value may include some or all of that transfer.", "r²SCAN": -3.23, "HSE06": -3.2, "PBEsol": -3.2}, {"member": "hydroxylated monoclinic HfO₂(-111), with 2.3 terminal OH and 2.3 bridging OH per nm²", "note": "1s of C in CO2, bonded to 2 O, and to O and Hf of the surface; counted from free CO2's C bonded to 2 O; its own record has a doubt; its sort is unchecked against measurements. Its energy was slow to settle, probably as electrons drifted into a level that the hole pulls down, so every functional's value may include some or all of that transfer.", "r²SCAN": -2.83, "HSE06": -2.8, "PBEsol": -2.81}], "agreement": {"margin": 0.1, "all methods": {"on_each_member's_sign": {"agree": 3, "disagree": 0}, "on_each_pair's_order": {"agree": 3, "disagree": 0}}, "HSE06 against r²SCAN": {"on_each_member's_sign": {"agree": 3, "disagree": 0}, "on_each_pair's_order": {"agree": 3, "disagree": 0}, "mean_difference": 0.0367, "mean_absolute_difference_as_percent_of_the_mean_size": 0.9, "mean_absolute_difference_in_changes_between_members_as_percent_of_their_mean_size": 0.7}, "PBEsol against r²SCAN": {"on_each_member's_sign": {"agree": 3, "disagree": 0}, "on_each_pair's_order": {"agree": 3, "disagree": 0}, "mean_difference": 0.0367, "mean_absolute_difference_as_percent_of_the_mean_size": 0.9, "mean_absolute_difference_in_changes_between_members_as_percent_of_their_mean_size": 1.5}}}, {"quantity": "shift from the substrate's own line, of a surface atom that the species has changed, in eV", "methods_and_checks": ["Plane-wave PAW DFT in VASP 6.6.1, as the difference of total energies with and without a core hole, corrected on a surface for the hole's periodic images. Each functional takes the same structure, which r²SCAN+rVV10 in our DFT code relaxed, mostly from a learned potential's proposal. Each element's binding energies are tied to one measured line, so the functionals' agreement on their size shows little, and it's their changes between members that test them. The runs have a frozen core, and on our test molecules r²SCAN's 2p shifts of Al, Si, P and S were on average 6 to 7% larger than all-electron PySCF's, by up to 0.6 eV, and some metals' were off by as large a share or more. A small shift whose initial- and final-state parts nearly cancel can be off by a larger one. A member with unlike atoms of an element gives the sort that its note names. Unless the quantity names an element, that atom can be of another element from one member to the next, as the one that binds comes first. Outside metals each face has its own zero, its vacuum level, so a change of binding energy between faces includes that of their potentials, and spectra wouldn't show it as it stands. Members can differ in their site and coverage, and their own records have the known errors."], "members": [{"member": "hydroxylated wurtzite ZnO(0001), with 5.6 bridging OH per nm²", "note": "2p3/2 of surface Zn bonded to 3 O, and to O of the species; its own record has a doubt. Its polar slab has a field that, by a PBEsol test of one ending, lowers the top's lines against the substrate's own by roughly 0.2 eV, which can be most of a shift.", "r²SCAN": 0.12, "HSE06": 0.17, "PBEsol": 0.09}, {"member": "hydroxylated monoclinic ZrO₂(-111), with 4.5 bridging OH per nm²", "note": "3d5/2 of surface Zr bonded to 6 O, and to O and C of the species; its sort is unchecked against measurements", "r²SCAN": 0.4, "HSE06": 0.44, "PBEsol": 0.38}, {"member": "hydroxylated monoclinic HfO₂(-111), with 2.3 terminal OH and 2.3 bridging OH per nm²", "note": "4f7/2 of surface Hf bonded to 6 O, and to O and C of the species; its sort is unchecked against measurements", "r²SCAN": 0.34, "HSE06": 0.37, "PBEsol": 0.32}], "agreement": {"margin": 0.1, "all methods": {"on_each_member's_sign": {"agree": 2, "disagree": 0, "too_close_to_tell": 1}, "on_each_pair's_order": {"agree": 2, "disagree": 0, "too_close_to_tell": 1}}, "HSE06 against r²SCAN": {"on_each_member's_sign": {"agree": 3, "disagree": 0}, "on_each_pair's_order": {"agree": 2, "disagree": 0, "too_close_to_tell": 1}, "mean_difference": 0.04, "mean_absolute_difference_as_percent_of_the_mean_size": 14.0, "mean_absolute_difference_in_changes_between_members_as_percent_of_their_mean_size": 7.1}, "PBEsol against r²SCAN": {"on_each_member's_sign": {"agree": 2, "disagree": 0, "too_close_to_tell": 1}, "on_each_pair's_order": {"agree": 2, "disagree": 0, "too_close_to_tell": 1}, "mean_difference": -0.0233, "mean_absolute_difference_as_percent_of_the_mean_size": 8.1, "mean_absolute_difference_in_changes_between_members_as_percent_of_their_mean_size": 3.6}}}]}